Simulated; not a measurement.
{"material": "AlN with Sr on 25% of the cation sites and Ti on 25% of the cation sites, stress-free", "series": ["AlN with 12 X on cation sites and 12 Ti on cation sites, in a cell of 48 formula units, stress-free: the element X changes", "AlN with n Sr on cation sites and n Ti on cation sites, in a cell of 48 formula units, stress-free: the number n changes", "AlN with 12 Sr on cation sites and 12 X on cation sites, in a cell of 48 formula units, stress-free: the element X changes"], "method": "Plane-wave PAW DFT in our DFT code, with static nuclei, in a neutral periodic cell of 48 formula units, Al24Sr12Ti12N48. Structures were searched with the learned potential PET-MAD, which also proposed the steps, and relaxed on r²SCAN+rVV10's forces at the k-point (¼, ¼, ¼). Values in r²SCAN, PBEsol and LDA are each relaxed again in that functional, on its own lattice, and HSE06's are single points on the r²SCAN+rVV10 structures. Energies, gaps and charges are taken on four k-points that include Γ, after a search for lower electronic states, which also tries spin in the main method, and in the others if the gap is narrow. A gap is between the last filled and the first empty level there, a defect's included. The smooth cutoff is centred at 570 eV, or 510 eV in HSE06. The cell's size and c/a are free, and it keeps its hexagonal shape. The cations are in one fixed quasi-random arrangement. Coordinations are Hoppe's effective ones, with their weighted bond lengths. The dopants' and vacancies' sites aren't searched again in the reversed state, so it can differ in energy.", "known_errors": ["The checks against measurements give mean differences, for r²SCAN+rVV10 unless another method is named. Our marks were set beforehand. A value's is in brackets, and changes between compositions or stresses have to be within 50% of their size, with 80% going the right way.", "The polarisation, against the remanent one of AlScN, AlBN, AlYN, AlGdN, GaScN and ZnMgO films: 7% off on 15 values (mark 10%); the changes are 37% off; 6 of 6 go the right way. This met our marks.", "The steepest slope of a uniform reversal's energy against its polarisation, in stress-free cells, against alloy films' coercive fields: 4.0 times as large on 9 values (mark 50%). This missed our marks. In clamped AlScN it's 6 times. Films switch by nuclei and moving walls.", "That slope's relative changes, against those of coercive fields: the changes are 39% off; 12 of 14 go the right way. This met our marks.", "Barriers have no measured values. Other dopants weren't checked, nor the effects of vacancies.", "VASP's r²SCAN+rVV10 differs by 1% on 6 barriers (of 228 meV per formula unit on average).", "In undoped crystals, on 24 barriers (of 409 meV per formula unit on average), the differences from the RPA are 3% for r²SCAN+rVV10, 4% for r²SCAN, 8% for PBEsol, 4% for LDA and 2% for HSE06.", "The free path is searched twice, the second time harder, and the lower sound one is kept. ", "Our DFT code warns that the Berry phases' mesh is coarse, but 2×2×4 k-points changed 7 polarisations by 0.2% at most.", "Another quasi-random arrangement of the dopants changed 12 uniform barriers by 4% on average, and 19 meV per formula unit at most."], "starting_state": {"r²SCAN+rVV10": {"a_A": 3.373, "c_A": 5.233, "c_over_a": 1.551, "mean_u": 0.3917, "least_and_most_buckling_of_a_column_A": [0.06, 0.89], "volume_per_cation_site_A3": 25.78, "by_element": {"Al": {"coordination": 3.8, "bond_A": 1.913, "bader_charge_e": 2.48}, "Sr": {"coordination": 4.4, "bond_A": 2.472, "bader_charge_e": 1.44}, "Ti": {"coordination": 3.6, "bond_A": 1.917, "bader_charge_e": 1.98}, "N": {"coordination": 3.0, "bond_A": 1.919, "bader_charge_e": -2.09}}}, "gap_eV": {"r²SCAN+rVV10": 1.51, "HSE06": 2.35}}, "uniform_reversal": {"by the layered hexagonal structure": {"motion": "Each buckled layer flattens, and buckles the other way.", "no_band_to_a_reversed_state": "In r²SCAN+rVV10 the reversed state had 1 of its 24 columns turn back. It ended with a mean buckling of 0.55 Å the reversed way, 2 columns flat, and its atoms 0.33 Å rms sideways from their sites."}}, "run_times": ["one route's r²SCAN+rVV10 relaxations and elastic bands in our DFT code, with starts and steps from PET-MAD (96 atoms): 376 s on 8 vCPUs (AMD EPYC 9755).", "r²SCAN+rVV10 single points in our DFT code, with a search for lower electronic states and Bader charges (96 atoms): 873 s on 8 vCPUs (AMD EPYC 9755).", "the phases, bands and saddle relaxed again in r²SCAN, in our DFT code, with steps from PET-MAD (96 atoms): 128 s on 8 vCPUs (AMD EPYC 9755).", "r²SCAN single points in our DFT code, with a search for lower electronic states (96 atoms): 151 s on 8 vCPUs (AMD EPYC 9755).", "the phases, bands and saddle relaxed again in PBEsol, in our DFT code, with steps from PET-MAD (96 atoms): 101 s on 8 vCPUs (AMD EPYC 9755).", "PBEsol single points in our DFT code, with a search for lower electronic states (96 atoms): 40 s on 8 vCPUs (AMD EPYC 9755).", "the phases, bands and saddle relaxed again in LDA, in our DFT code, with steps from PET-MAD (96 atoms): 93 s on 8 vCPUs (AMD EPYC 9755).", "LDA single points in our DFT code, with a search for lower electronic states (96 atoms): 38 s on 8 vCPUs (AMD EPYC 9755).", "HSE06 single points in our DFT code, with a search for lower electronic states (96 atoms): 37 s on one H100."]}